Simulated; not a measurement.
{"formula": "Rb3CuHg2Cl9", "space_group": "C2/m", "property": "relaxed structure and formation energy", "method": {"name": "r²SCAN+U+rVV10 (U = 3 eV on Cu)", "program": "dft", "known_error": "On oxides, oxysalts and halides of mono- and divalent Cu in our tests, each left out of the fit of its elements' energies, it missed measured formation enthalpies by 0.02 eV per atom on average. Its competing phases and elements may have used any of our builds. Put on one zero, their energies agreed within 0.13 meV per atom in nine of ten, but about one magnetic run in fifty ended in another state."}, "notes": ["A learned potential took the relaxation's first steps, and DFT finished it. No distortion of lower symmetry was looked for, except any that an order of spins or orbitals brings, so the crystal may be unstable against one.", "The values with spin–orbit coupling rest on a further run, with no atom moved and the spins started along c. All the others leave it out.", "The hull is built from a list of measured and predicted phases of these elements, in the same method. Most of those were relaxed by a learned potential and then loosely by DFT, which in a few left the potential's cell as it was.", "The energies of the metals with a U, and of O₂, F₂ and Cl₂, each have a shift that is fitted to measured formation enthalpies.", "A label such as Rb1 counts that element's sites, in the structure's order.", "The formation energy is relative to bcc Rb, Cu's fitted energy, solid Hg and Cl₂'s fitted energy.", "Our list of phases has no other structure of this formula, so none was compared.", "Its gap is called direct or indirect in the zone of the magnetic cell, which is twice as large as the crystal's primitive cell and folds its bands.", "In our tests on five chlorides and bromides, the gap in r²SCAN with a U was up to 1.5 eV too narrow.", "r²SCAN+U+rVV10 can choose the wrong magnetic order, or give one to a crystal that really has none.", "With a U, an order of the d orbitals can distort a crystal far more than it really does."], "caution": "Some of these results are doubtful; see the notes after them.", "values": {"formation_energy_eV_per_atom": -1.369, "energy_above_hull_meV_per_atom": 30, "band_gap_eV": 0.75, "gap_is_direct": false, "least_direct_gap_eV": 0.9, "density_g_per_cm3": 4.28, "volume_Å3_per_atom": 26.91, "magnetic_order": "antiferromagnetic", "kind_of_order_is_decided_in_this_method": true, "net_moment_μB_per_formula_unit": 0.0, "formation_energy_with_spin_orbit_eV_per_atom": -1.366, "band_gap_with_spin_orbit_eV": 0.71, "dimensions_of_bonding": 3, "is_polar": false, "nearest_neighbours_Å": {"Cu–Cl": 2.31, "Hg–Cl": 2.47, "Rb–Cl": 3.25}, "neighbours": {"Rb1": "10 Cl (4 at 3.41, 2 at 3.58 and 4 at 3.65 Å) [2 more Cl at 4.16 Å]", "Rb2": "12 Cl at 3.25 to 3.96 Å [distorted RbCl₁₂ cuboctahedron]", "Cu": "6 Cl (4 at 2.31 and 2 at 2.73 Å) [CuCl₆ octahedron, uneven bonds]", "Hg": "6 Cl at 2.47 to 2.74 Å [HgCl₆ octahedron, uneven bonds, angles 84 to 96°]", "Cl1 and Cl2": "2 Hg at 2.60 to 2.67 Å (180° apart) and 4 Rb at 3.48 to 3.65 Å", "Cl3": "1 Hg at 2.47 Å, 1 Cu at 2.73 Å (Hg–Cl–Cu 161°) and 3 Rb (1 at 3.25 and 2 at 3.63 Å)", "Cl4": "1 Cu at 2.31 Å, 1 Hg at 2.74 Å (Cu–Cl–Hg 164°) and 4 Rb (2 at 3.41 to 3.42 and 2 at 3.92 to 3.96 Å)"}, "lowest_mixture_of_other_formulas": [{"formula": "RbHgCl3", "space_group": "Pnma", "share_of_atoms": 0.667, "formation_energy_eV_per_atom": -1.407, "structure_is_by_analogy": true}, {"formula": "RbCuCl3", "space_group": "Pbcn", "share_of_atoms": 0.333, "formation_energy_eV_per_atom": -1.384, "structure_is_from": "the Materials Project"}], "energy_above_that_mixture_meV_per_atom": 30}, "structure": {"cell": {"a": 12.73, "b": 7.164, "c": 8.851, "beta": 90.47}, "sites": [["Rb", "2a", 0, 0, 0], ["Rb", "4i", 0.3312, 0, 0.3169], ["Cu", "2c", 0, 0, 0.5], ["Hg", "4i", 0.3385, 0, 0.8179], ["Cl", "2b", 0, 0.5, 0], ["Cl", "4e", 0.25, 0.25, 0], ["Cl", "4i", 0.1962, 0, 0.6264], ["Cl", "8j", 0.0515, 0.2274, 0.3305]], "relaxed_in": "r²SCAN+U+rVV10 (U = 3 eV on Cu)", "before_relaxation": {"source": "a calculated one from the Alexandria database", "space_group": "P-3m1", "cell": {"a": 7.346, "c": 9.029}, "sites": [["Rb", "1a", 0, 0, 0], ["Rb", "2d", "1/3", "2/3", 0.3338], ["Cu", "1b", 0, 0, 0.5], ["Hg", "2d", "1/3", "2/3", 0.8184], ["Cl", "3e", 0.5, 0, 0], ["Cl", "6i", 0.1581, 0.8419, 0.6556]]}}, "notes_on_the_results": {"notes": ["The crystal's relaxation began in space group P-3m1 with 15 atoms in the primitive cell, and didn't keep that symmetry.", "Through its 6 Cl, Cu shares corners with 6 Hg. Through its 6 Cl, Hg shares corners with 3 Cu and 3 Hg (Hg–Cl–Hg 180°). That count leaves out Rb.", "Occupations of the d shells' natural orbitals, out of 1 for each spin, with U = 3 eV on Cu: Cu, majority 1.00 × 3, 0.99 × 2 and minority 1.00 × 3, 0.99, 0.50.", "The electrons with a U may settle in several states, and this is the lowest that a search found in this cell. The orbitals with a U have less symmetry than the starting structure, and the atoms were free to follow."]}, "run_times": {"relaxation_and_ground_state": ["The learned potential PET-MAD, first guess at the structure, which DFT may not use (15 atoms): 8 s on 4 vCPUs (AMD EPYC).", "r²SCAN+U+rVV10 single point, 4 runs (15 atoms, 36 k-points, spin-polarised): 97 s to 2.0 min each on 4 vCPUs (Intel Xeon), summing to 7.3 min.", "r²SCAN+U+rVV10 search for the lowest filling of the orbitals, 2 runs (15 atoms, 9 k-points, spin-polarised, light settings): 31 s to 2.3 min each on 4 vCPUs (Intel Xeon).", "r²SCAN+U+rVV10 search for the lowest filling of the orbitals (30 atoms, 4 k-points, spin-polarised, light settings): 44 s on 16 vCPUs (Intel Xeon).", "r²SCAN+U+rVV10 single point, 3 runs (15 atoms, 36 k-points): from 27 s (light settings) to 56 s (spin-polarised) on 4 vCPUs (Intel Xeon), summing to 2.3 min.", "r²SCAN+U+rVV10 single point, 17 runs (spin-polarised): from 9 s (15 atoms, 36 k-points, light settings) to 1.7 min (30 atoms, 72 k-points) on 16 vCPUs (Intel Xeon), summing to 6.8 min.", "r²SCAN+U+rVV10 relaxation, 2 runs (15 atoms, spin-polarised): 64 s (48 k-points, 7 steps) and 2.0 min (5×5×5 k-mesh, 10 steps) on 16 vCPUs (Intel Xeon).", "r²SCAN+U+rVV10 single point with band energies, 3 runs (30 atoms, spin-polarised): from 37 s (18 k-points, bands at 12 k-points) to 2.6 min (72 k-points, bands at 100 k-points) on 16 vCPUs (Intel Xeon), summing to 5.5 min.", "r²SCAN+U+rVV10+SOC single point with band energies (30 atoms, 18 k-points, bands at 12 k-points): 2.2 min on 16 vCPUs (Intel Xeon).", "Together these used 5.7 vCPU-hours."]}}